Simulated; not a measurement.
{"material": "amorphous Si₇₃B₂₇ at 2.394 g/cm³", "family": "covalent amorphous films", "design": {"base": "Si", "second": "B", "second_percent": 27, "third": null, "third_percent": 0, "fourth": null, "fourth_percent": 0, "packing": 102}, "nominal_atomic_percent": {"B": 27.0, "Si": 73.0}, "method": "One cell of this glass, which learned potentials quenched from the melt and DFT then relaxed. One cell's values scatter about the glass's. Springs hindered gas molecules from forming while it was hot, and where there is Si they also hinder any O from bonding to C or H. The density is an input. So fast a quench leaves far more dangling bonds than a real film has, and the composition may really crystallise or unmix. VASP then calculated the cells in r²SCAN+rVV10 at one k-point, without spin. A cell counts as relaxed if no force is over 0.15 eV/Å. A learned potential proposes how the ions follow a strain or a field, and directions in which it slides are pinned. That can leave one cell's modulus a fifth too high. The moduli are Voigt's averages, an upper bound. Neighbours are counted within 0.4 Å of the sum of their covalent radii but not across four-membered rings, and their means are over the atoms other than hydrogen. The mean bond length averages each kind of bond's median, and leaves out bonds to hydrogen. The formation energy is from the elements' crystals and molecules, whose runs had their own cutoff and k-meshes, with no correction. The electrons' responses are plain r²SCAN's. The spectrum is of independent electrons on a finer mesh, with the empty bands raised by HSE06's shift. The index is at 633 nm, from ε∞ in a finite field, with that spectrum's dispersion. A defect's absorption can pull a cell's index below √ε∞.", "check_against_measurements": {"summary": "Against measurements on deposited films, at their measured densities, this method's mean error, and its root-mean-square error in a change, were: Young's modulus 15% high and 31% (9 cases, and 4 with no value); index 31% high and 76% (10 cases, and 7 with no value); dielectric constant κ 4% low and 23% (13 cases, and 1 with no value). Over amorphous materials of all sorts, they were 1% high and 2% for 50 bond lengths, and 1% high and 13% for 53 coordination numbers. The index did no better than predicting no change. No formation energy or thermal conductivity was compared.", "properties": {"Young's modulus": {"bar": "missed, with an error in a change of 31%, against a bar of 22% and 143% for predicting no change", "least_change_taken_as_resolved": "37%"}, "dielectric constant κ": {"bar": "missed, with an error in a change of 23%, against a bar of 15% and 40% for predicting no change", "least_change_taken_as_resolved": "27%"}, "mean bond length": {"bar": "missed, with an error in a change of 2.7% among films, against a bar of 2% and 22% for predicting no change", "least_change_taken_as_resolved": "4%"}, "mean coordination number": {"bar": "missed, with an error in a change of 13% (15% among films), against a bar of 10% and 69% for predicting no change", "least_change_taken_as_resolved": "17%"}}, "failed": {"refractive index": "an error in a change of 76%, against a bar of 3.5% and 18% for predicting no change"}}, "atoms_in_the_cell": {"B": 26, "Si": 71}, "density_g_per_cm3": 2.394, "youngs_modulus_gpa": 134.514, "mean_coordination": 4.309, "mean_bond_length_angstrom": 2.177, "formation_energy_ev_per_atom": 0.311, "pressure_gpa": -0.586, "bulk_modulus_gpa": 91.78, "shear_modulus_gpa": 53.56, "hse06_gap_between_levels_at_gamma_ev": 0.193, "failures": ["It gave no response to a field. Its gap in r²SCAN is under 0.25 eV, which is too narrow for a finite field."], "structure_from_the_learned_potential": {"cubic_cell_side_angstrom": 11.642, "positions_angstrom": {"B": [[7.512, 8.719, 3.783], [3.752, 3.983, 0.919], [9.815, 4.05, 5.623], [5.666, 4.057, 4.788], [7.773, 10.344, 3.1], [4.779, 3.05, 9.33], [7.165, 9.012, 2.087], [4.794, 5.423, 1.045], [3.15, 2.736, 5.827], [5.454, 9.283, 1.911], [6.012, 8.059, 3.089], [5.895, 8.788, 4.714], [4.52, 3.73, 5.883], [4.316, 6.712, 11.589], [3.142, 5.967, 8.871], [4.515, 6.34, 9.81], [4.692, 9.192, 3.517], [6.951, 4.659, 3.917], [11.141, 5.073, 5.388], [6.614, 10.66, 1.894], [5.55, 5.671, 10.989], [9.784, 6.925, 1.969], [7.055, 4.957, 7.645], [3.482, 0.634, 1.866], [9.452, 11.24, 8.445], [3.082, 5.644, 0.788]], "Si": [[6.605, 6.269, 9.063], [1.052, 9.313, 2.257], [4.71, 8.655, 0.204], [5.952, 2.621, 3.34], [3.18, 0.351, 11.531], [4.434, 1.142, 9.684], [7.196, 10.266, 5.183], [10.57, 8.638, 6.813], [8.572, 9.852, 7.218], [1.062, 5.235, 4.132], [9.328, 7.77, 3.759], [4.318, 5.693, 4.908], [9.1, 8.325, 10.477], [5.247, 3.635, 11.235], [4.332, 7.435, 8.062], [3.811, 9.572, 8.832], [4.882, 11.106, 2.785], [5.755, 3.484, 7.55], [2.179, 3.15, 4.138], [1.219, 0.997, 8.199], [3.695, 2.62, 2.39], [0.011, 10.433, 5.717], [7.228, 0.389, 0.598], [0.442, 1.985, 3.06], [3.356, 0.004, 7.912], [9.434, 2.973, 9.942], [5.566, 7.34, 6.022], [9.575, 2.078, 5.985], [0.152, 3.554, 1.267], [1.698, 0.007, 2.603], [0.412, 4.828, 7.177], [5.994, 0.705, 4.935], [8.183, 1.101, 8.776], [7.491, 8.419, 8.802], [6.809, 2.619, 1.083], [5.691, 5.982, 2.862], [10.559, 4.908, 9.031], [8.298, 7.793, 0.94], [0.36, 8.271, 8.597], [11.011, 6.96, 10.3], [6.478, 0.2, 10.094], [7.164, 5.692, 5.737], [1.838, 6.756, 7.534], [1.881, 3.044, 7.336], [9.819, 1.683, 3.709], [9.863, 4.901, 1.863], [2.098, 4.08, 11.415], [2.137, 10.89, 4.827], [2.774, 8.823, 3.891], [2.769, 9.65, 10.975], [2.411, 6.642, 10.67], [1.098, 0.797, 10.488], [0.637, 10.079, 10.115], [3.046, 3.99, 9.111], [9.502, 11.228, 2.744], [8.455, 4.027, 0.185], [8.995, 5.026, 7.274], [3.73, 0.791, 5.767], [9.942, 6.649, 5.721], [7.285, 1.823, 6.722], [10.913, 1.927, 11.399], [11.525, 7.411, 1.058], [10.86, 9.605, 3.686], [9.562, 0.169, 0.49], [8.87, 3.903, 3.771], [5.875, 9.606, 9.962], [1.397, 5.826, 1.856], [9.983, 10.464, 10.262], [2.345, 6.891, 5.183], [7.47, 6.037, 11.286], [10.801, 0.406, 7.201]]}}, "structure_relaxed_by_dft": {"cubic_cell_side_angstrom": 11.642, "positions_angstrom": {"B": [[7.469, 8.809, 3.803], [3.833, 3.962, 0.906], [9.99, 3.958, 6.091], [5.88, 4.051, 4.779], [7.651, 10.461, 3.147], [4.799, 3.056, 9.266], [7.149, 9.095, 2.092], [4.862, 5.424, 1.011], [3.204, 2.721, 5.762], [5.421, 9.269, 1.867], [6.003, 8.095, 3.078], [5.859, 8.777, 4.721], [4.605, 3.674, 5.731], [4.226, 6.691, 11.567], [3.052, 5.947, 8.773], [4.432, 6.332, 9.753], [4.638, 9.173, 3.473], [7.205, 4.83, 4.119], [10.888, 5.112, 5.152], [6.544, 10.685, 1.805], [5.542, 5.703, 10.904], [9.786, 6.998, 2.002], [7.014, 5.031, 7.698], [3.485, 0.657, 1.85], [9.409, 11.167, 8.527], [3.091, 5.585, 0.787]], "Si": [[6.468, 6.337, 9.055], [1.03, 9.341, 2.267], [4.656, 8.633, 0.164], [5.909, 2.52, 3.384], [3.172, 0.414, 11.508], [4.414, 1.16, 9.63], [7.129, 10.244, 5.269], [10.562, 8.639, 6.8], [8.565, 9.794, 7.24], [1.0, 5.203, 4.109], [9.316, 7.926, 3.743], [4.377, 5.67, 4.804], [9.109, 8.151, 10.474], [5.306, 3.645, 11.168], [4.28, 7.435, 8.044], [3.81, 9.569, 8.79], [4.839, 11.058, 2.738], [5.787, 3.496, 7.471], [2.19, 3.168, 4.097], [1.242, 0.921, 8.199], [3.73, 2.617, 2.394], [11.635, 10.434, 5.693], [7.166, 0.42, 0.534], [0.482, 2.004, 2.992], [3.393, 11.624, 7.846], [9.386, 2.979, 9.937], [5.509, 7.296, 6.023], [9.687, 1.981, 6.078], [0.188, 3.558, 1.181], [1.698, 0.013, 2.575], [0.242, 4.596, 7.069], [6.071, 0.71, 5.014], [8.16, 1.082, 8.794], [7.504, 8.401, 8.841], [6.823, 2.639, 1.134], [5.805, 6.021, 2.868], [10.619, 4.901, 9.091], [8.307, 7.883, 0.999], [0.338, 8.212, 8.564], [11.131, 6.917, 10.361], [6.432, 0.172, 10.054], [7.372, 5.927, 5.854], [1.689, 6.596, 7.43], [1.879, 2.969, 7.259], [9.919, 1.787, 3.789], [9.919, 4.981, 1.864], [2.189, 3.954, 11.365], [2.133, 10.891, 4.805], [2.726, 8.801, 3.902], [2.817, 9.765, 10.915], [2.294, 6.434, 10.628], [1.052, 0.741, 10.49], [0.61, 9.951, 10.175], [3.045, 3.955, 9.023], [9.371, 11.407, 2.807], [8.472, 4.066, 0.234], [8.967, 5.056, 7.47], [3.788, 0.76, 5.72], [9.832, 6.737, 5.681], [7.367, 1.839, 6.721], [10.877, 1.917, 11.376], [11.538, 7.448, 1.103], [10.803, 9.752, 3.639], [9.519, 0.2, 0.526], [9.145, 4.061, 3.9], [5.868, 9.574, 9.953], [1.369, 5.809, 1.849], [9.938, 10.412, 10.362], [2.345, 6.798, 5.128], [7.469, 6.11, 11.388], [10.814, 0.298, 7.293]]}}, "run_times": ["melt and quenches on learned NEPs in LAMMPS, and an anneal on PET-MAD-S 1.6, 6 runs (97 to 103 atoms): 4,175 to 5,388 s each on 4 vCPUs (AMD EPYC).", "r²SCAN+rVV10 relaxation in VASP, 6 runs (97 to 103 atoms): 299 to 910 s each on 16 vCPUs (AMD EPYC, Intel Xeon).", "a step, with no result, 4 runs: 41 to 109 s each on 16 vCPUs (AMD EPYC, Intel Xeon).", "r²SCAN+rVV10 elastic constants in VASP, 6 runs (97 to 103 atoms): 749 to 1,210 s each on 16 vCPUs (AMD EPYC).", "HSE06 levels in VASP, 4 runs (97 to 103 atoms): 58 to 98 s each on 16 vCPUs (AMD EPYC).", "r²SCAN optical spectrum in VASP, 4 runs (97 to 103 atoms): 298 to 437 s each on 16 vCPUs (AMD EPYC)."]}